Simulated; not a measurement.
{"formula": "Ca4GeS5", "space_group": "I4", "property": "Seebeck coefficient against doping and temperature", "of": {"carriers": "holes"}, "method": {"name": "Boltzmann equation at a constant relaxation time, on r²SCAN's bands with spin–orbit coupling", "program": "The DFT code and BoltzTraP2 26.3.1", "known_error": "In our only tests with gaps over 1 eV in r²SCAN, on three oxides and TiCoSb, whose gaps reach 2.2 eV, it fell short of all 14 measured coefficients, typically by a third."}, "notes": ["BoltzTraP2 interpolated the bands from 393 k-points that symmetry leaves distinct, and misses further points near the edges by about 1 meV.", "Each mass is that of one parabolic band with as many holes and the same conductivity or Seebeck coefficient.", "While one sign of carrier conducts, the coefficient depends on how the relaxation time changes with energy, and not on its length. The second set of values has scattering in proportion to the density of states, which in doped crystals missed measurements by more, nearly always falling short, and sometimes had the wrong sign.", "The highest power factor is sought among the dopings of 10¹⁷ to 10²¹ per cm³ that give the coefficient the carriers' own sign, and leave the Fermi level within 0.5 eV of the gap.", "Doping only moves the Fermi level in the static crystal's bands, which is crude at 10²¹ per cm³. Phonon drag and polarons are left out, and whether the crystal can be so doped or so heated isn't calculated.", "The remaining notes are on the crystal's structure and ground state.", "The gap in r²SCAN is typically 20 to 30% too narrow, by our tests."], "caution": "Some of these results are doubtful; see the notes after them.", "values": {"net_doping_per_cm3": [1e+18, 1e+19, 1e+20, 1e+21], "seebeck_coefficient_microvolt_per_K": {"300 K": [638, 440, 243, 52], "600 K": [686, 488, 289, 84], "900 K": [708, 510, 311, 104]}, "seebeck_coefficient_with_scattering_by_density_of_states_microvolt_per_K": {"300 K": [612, 415, 226, 58], "600 K": [682, 484, 287, 86], "900 K": [705, 507, 308, 100]}, "seebeck_coefficient_by_axis_microvolt_per_K": {"a": {"300 K": [626, 427, 230, 25], "600 K": [672, 474, 274, 80], "900 K": [718, 520, 322, 145]}, "c": {"300 K": [640, 441, 244, 54], "600 K": [688, 489, 290, 84], "900 K": [708, 509, 310, 101]}}, "conductivity_over_relaxation_time_1e18_per_ohm_m_s": {"300 K": [0.031, 0.31, 3.1, 26], "600 K": [0.027, 0.27, 2.7, 23], "900 K": [0.023, 0.23, 2.3, 19]}, "conductivity_over_relaxation_time_by_axis_1e18_per_ohm_m_s": {"a": {"300 K": [0.0044, 0.044, 0.42, 2.8], "600 K": [0.0033, 0.033, 0.33, 2.3], "900 K": [0.0028, 0.028, 0.27, 2.3]}, "c": {"300 K": [0.085, 0.85, 8.4, 72], "600 K": [0.075, 0.75, 7.4, 63], "900 K": [0.064, 0.64, 6.3, 53]}}, "fermi_level_below_the_valence_band_top_eV": {"300 K": [-0.13, -0.07, -0.01, 0.11], "600 K": [-0.31, -0.19, -0.07, 0.1], "900 K": [-0.51, -0.33, -0.14, 0.08]}, "conductivity_mass_in_electron_masses": {"300 K": [0.9, 0.9, 0.91, 1.1], "600 K": [1.0, 1.0, 1.0, 1.2], "900 K": [1.2, 1.2, 1.2, 1.5]}, "seebeck_mass_in_electron_masses": {"300 K": [3.1, 3.1, 3.0, 1.7], "600 K": [2.2, 2.2, 2.2, 1.5], "900 K": [1.8, 1.8, 1.7, 1.3]}, "highest_power_factor_over_relaxation_time_1e10_W_per_m_K2_s": {"300 K": 21, "600 K": 29, "900 K": 31}, "doping_at_that_power_factor_per_cm3": {"300 K": 2e+20, "600 K": 3e+20, "900 K": 4e+20}, "seebeck_coefficient_at_that_power_factor_microvolt_per_K": {"300 K": 175, "600 K": 188, "900 K": 192}, "gap_of_these_bands_eV": 2.46}, "structure": {"cell": {"a": 8.962, "c": 5.683}, "sites": [["Ca", "8c", 0.1016, 0.3004, 0], ["Ge", "2a", 0, 0, 0.4717], ["S", "2a", 0, 0, 0.0505], ["S", "8c", 0.0996, 0.2984, 0.4984]], "relaxed_in": "r²SCAN", "starting_structure": "a calculated one from the Alexandria database"}, "ground_state": {"method": "r²SCAN", "program": "dft", "energy_above_hull_meV_per_atom": 54, "magnetic_order": "none"}, "notes_on_the_results": {"notes": ["The bands have a gap of 2.46 eV, against a gap of 2.46 eV without spin–orbit coupling.", "Within 0.3 eV of their top, the valence bands have maxima at the zone-boundary point k = (0.5, 0.5, 0.5) (2 valleys). Here k is in the reciprocal axes of the conventional cell. Valleys with a barrier of under 15 meV between them count as one.", "The values without an axis are for grains of all orientations side by side. It can conduct under 5% as well in the plane of a and b as it does at best, so the coefficient there is of little use."]}, "run_times": {"this_property": ["r²SCAN+SOC single point with band energies, 3 runs (10 atoms, 45 k-points): from 9 s (bands at 31 k-points) to 48 s (bands at 145 k-points) on 16 vCPUs, summing to 87 s.", "BoltzTraP2, band interpolation and Boltzmann transport (10 atoms, 16 bands, 393 irreducible k-points): 5 s on 4 vCPUs (Intel Xeon).", "BoltzTraP2, band interpolation and search for valleys (10 atoms, 16 bands, 393 irreducible k-points): 3 s on 4 vCPUs (Intel Xeon).", "Together these used 24 vCPU-minutes."]}}